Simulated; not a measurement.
{"formula": "Fe2B", "space_group": "I4/mcm", "property": "relaxed structure and ground state", "method": {"name": "LDA", "program": "dft", "in_general": "The crystal is relaxed with density functional theory in a plane-wave PAW code, using LDA, the local density approximation, with spin. DFT starts from a learned potential's guess (PET-MAD or PET-OMat) where that lies near the starting structure, and from the starting structure too where the guess goes far. A few collinear magnetic orders are tried wherever a moment survives, and the relaxation keeps the starting symmetry unless such an order lowers it. All this is at 0 K, for perfectly ordered crystals, without zero-point energy, spin–orbit coupling, a Hubbard U or long-range dispersion forces.", "caveats": ["Its PAW files were made for PBE, and in tests two programs' LDA formation energies typically differed by 0.01 eV per atom, and by 0.02 in oxides."]}, "structure": {"cell": {"a": 4.929, "c": 4.066}, "sites": [["Fe", "8h", 0.1631, 0.6631, 0], ["B", "4a", 0, 0, 0.25]], "relaxed_in": "LDA", "starting_structure": "a measured one from the Crystallography Open Database", "before_relaxation": {"space_group": "I4/mcm", "cell": {"a": 5.109, "c": 4.249}, "sites": [["Fe", "8h", 0.1661, 0.6661, 0], ["B", "4a", 0, 0, 0.25]]}}, "values": {"volume_Å3_per_atom": 8.23, "density_g_per_cm3": 8.24, "formation_energy_eV_per_atom": -0.315, "band_gap_eV": 0.0, "magnetic_order": "ferromagnetic", "net_spin_moment_μB_per_formula_unit": 2.5, "largest_atomic_spin_moment_μB": 1.25}, "measured": ["Measured at an unlisted temperature: a = 5.109 Å and c = 4.249 Å (Anisotropy in single-crystal refractory compounds, Proceedings of an international symposium 1, 3, 1968; COD 1511153). The relaxed volume is 10.9% smaller. In the measured cell, the relaxed fractional coordinates put every atom within 0.03 Å of its measured place."], "notes_on_the_results": {"notes": ["Relaxed Fe₂B: space group I4/mcm, 6 atoms in the primitive cell, 8.23 Å³ per atom, 8.24 g/cm³", "Neighbours: Fe has 4 B at 2.11 Å and 11 Fe at 2.27 to 2.61 Å. B has 2 B at 2.03 Å and 8 Fe at 2.11 Å.", "Formation energy: −0.315 eV per atom, from hcp Fe (space group P6_3/mmc; LDA puts this form 160 meV per atom lower than bcc Fe) and α-rhombohedral B (space group R-3m).", "Magnetism: ferromagnetic, with a net moment of 2.50 μB per formula unit (μ₀M = 1.178 T). The moments within atomic spheres, whose radii are about 0.4 of each atom's shortest bond and so grow with it, are Fe 1.25, B −0.06 μB.", "This is the lowest state found from 16 collinear starts. On the structure relaxed from parallel spins, rougher runs with fewer k-points give the states these energies in meV per Fe, by the share of Fe–Fe pairs that are opposed: parallel, 0; none at 2.27 Å, half at 2.37 Å, half at 2.59 Å and none at 3.69 Å (1.0 μB on Fe), +38; none at 2.27 Å, none at 2.37 Å and all at 3.69 Å (1.4 μB on only half of the Fe), +43; none at 2.27 Å, all at 2.37 Å, all at 2.59 Å and none at 3.69 Å (0.6 μB on Fe), +62; all at 2.27 Å, none at 2.37 Å, half at 2.59 Å and all at 3.69 Å (0.4 μB on Fe), +71. With each relaxed and with the full k-points, the best other state lies 36 meV per Fe higher. The list leaves out further states, from +65 up.", "Band gap (LDA): none, so it is a metal. The density of states at the Fermi level, averaged over about 0.1 eV, is 1.06 per eV per atom. Its spin polarisation is 19%, in favour of the majority spin."]}, "run_times": {"this_calculation": ["LDA single point, 17 runs: from 4 s (6 atoms, 192 k-points, spin-polarised) to 14 s (12 atoms, 360 k-points, spin-polarised, light settings) on 4 vCPUs, summing to 2.1 min.", "LDA single point, 3 runs (spin-polarised): from 5 s (12 atoms, 1,029 k-points) to 32 s (24 atoms, 432 k-points) on 16 vCPUs, summing to 45 s.", "LDA relaxation (6 atoms, 9×9×9 k-mesh, spin-polarised, 8 steps): 10 s on 4 vCPUs (AMD EPYC).", "LDA relaxation, 3 runs (spin-polarised): from 9 s to 15 s (both of those: 12 atoms, 384 k-points, 7 steps) on 16 vCPUs (AMD EPYC), summing to 36 s.", "LDA single point, 4 runs (spin-polarised, light settings): from 19 s to 49 s (both of those: 6 atoms, 9×9×9 k-mesh) on 4 vCPUs, summing to 2.3 min.", "LDA single point, 4 runs (spin-polarised, light settings): from 13 s to 45 s (both of those: 6 atoms, 9×9×9 k-mesh) on 16 vCPUs, summing to 1.9 min.", "LDA single point with band energies (6 atoms, 12×12×12 k-mesh, bands at 349 k-points, spin-polarised): 12 s on 4 vCPUs (AMD EPYC).", "Together these used 71 vCPU-minutes."]}}